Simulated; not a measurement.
{"material": "amorphous SiO₂/largely crystalline HfO₂ with an oxide layer of 50% Sc and 50% W", "family": "dipole layers between amorphous silica and largely crystalline hafnia", "design": {"dopant": "W", "codopant": "Sc", "share": 50}, "added_cations_1e14_per_cm2": {"Sc": 3.63, "W": 3.63}, "method": "Learned potentials made this structure. NEP89 quenched the two films, and PET-MAD relaxed them, and then, with every mass set to 25 u, melted the middle of the stack at 5000 K, held it at 3200 K for 4.5 ps, cooled it to 1400 K in 9 ps and then to 100 K, and relaxed it. r²SCAN at 500 eV (PAW, Γ point, dipole correction) then relaxed it for up to 12 steps, towards 0.12 eV/Å. Atoms tagged 0 stayed where the potentials put them, and those tagged 2 moved as one body. The undoped stacks' and crystalline oxides' values were calculated beforehand in the DFT code, with the same PAW files. A threshold shift is the vacuum step of a blank, which is the same stack with a layer of HfO₂, less this stack's.", "check_against_measurements": "This method missed its check: for six elements, differences between mean shifts were 0.32 V off, where 0.25 was allowed and predicting no change gives 0.44. That supports a large change's direction, and not its size. The other quantities are unchecked. Measured with Sc alone, in other stacks: −0.05 V for a whole film of its oxide, with fixed charge taken out (Adachi et al., ECS Transactions 11(4), 157, 2007). No measured shift was compared for W.", "limits": "There is no silicon channel, gate metal or fixed charge, and the layer was put at the interface by hand. The potentials have no explicit long-range electrostatics. PET-MAD's energies favour large dipoles more than r²SCAN's do, so it probably exaggerates differences between layers. The slab's free faces can set its gap. The melt's height is fixed by an assumed volume for each oxide, which the added thickness mostly repeats.", "note": "This is one small glass. Its step scatters from glass to glass by 0.6 to 1.2 V, depending on the layer, so only the mean of many is a prediction. A state's shares are as the DFT code divides it among the atoms, and another division would give other shares.", "zero_of_the_shifts": "The blank only adds HfO₂ to HfO₂, which should shift nothing, yet its vacuum step lies 0.26 ± 0.05 V from that of the stack with no layer, for an unknown cause. So the zero of these shifts is unsure by about that much, and those from the blank were mostly more negative than the measured ones. This layer's mean shift is negative from the blank and positive from the stack with no layer, so the calculation doesn't show which way it moves a threshold.", "threshold_shift_of_all_cells_V": {"mean": -0.121, "standard_error": 0.074, "cells": 128, "mean_from_the_stack_with_no_layer": 0.144}, "r2SCAN": {"vacuum_step_hafnia_less_silica_eV": -1.575, "slab_gap_eV": 3.191, "highest_filled_state_shares": {"O": 0.95, "Si": 0.03, "Hf": 0.0, "Sc": 0.01, "W": 0.0}, "lowest_empty_state_shares": {"O": 0.36, "Si": 0.0, "Hf": 0.05, "Sc": 0.06, "W": 0.53}, "threshold_shift_V": 0.152, "largest_force_left_eV_per_angstrom": 0.11, "dopants": {"Sc": {"effective_coordination_number": 5.1, "oxygen_bond_angstrom": 2.073, "share_of_its_oxygens_on_Si": 0.28, "share_of_its_oxygens_on_Hf": 0.5}, "W": {"effective_coordination_number": 4.16, "oxygen_bond_angstrom": 1.804, "share_of_its_oxygens_on_Si": 0.17, "share_of_its_oxygens_on_Hf": 0.44}}, "Si_O_Si_bridges": 44, "oxygens_on_one_Si": 8, "O_O_bonds": 0}, "structure_from_the_learned_potentials": {"cell_angstrom": [10.5, 10.5, 30.0], "elements": "O O Si O O O O O O Si Si O Si Si Si O O O Si O O O Si O O O Si Si O O Si O O O Si O Si O O Si O O O O O Si O Si O Si Si O O Si Si Si O O O O O Si O O O O Si Si O O O O Hf Hf O Hf O O Hf O Hf O O Hf Hf O Hf O Hf O O O O O O Hf O O O O O Hf O Hf O O Hf Hf O O Hf O O O O O O O O O Hf O O O O Hf O O Hf Hf Hf O O Hf O Hf Hf O O O O O Hf O O O O Sc W W W O O Sc O W O O O O O O O Sc O O O O O Sc", "tags": "10000100011111010100010000011110100100011101110110011100100100010010101011121212111122212122221111112211112121212221212212112212111122222222112211111111111111111111111111", "positions_angstrom": [[5.579, 4.339, 10.449], [2.27, 1.735, 8.646], [4.449, 5.534, 6.448], [8.019, 7.15, 5.456], [8.524, 3.012, 6.68], [10.36, 5.302, 10.706], [5.318, 6.712, 5.707], [0.569, 9.319, 8.896], [6.514, 10.289, 7.946], [2.622, 0.741, 9.919], [2.788, 7.464, 12.397], [5.914, 8.523, 10.035], [2.084, 3.168, 11.33], [1.836, 10.353, 12.726], [6.81, 8.898, 8.763], [3.491, 6.264, 16.382], [5.598, 1.404, 6.083], [8.331, 9.065, 9.386], [6.651, 0.181, 6.348], [6.735, 7.722, 7.654], [9.37, 0.597, 8.099], [5.933, 10.061, 12.104], [8.494, 4.187, 7.793], [1.124, 5.967, 8.571], [9.398, 8.479, 7.147], [2.342, 7.92, 7.425], [1.857, 1.486, 7.058], [9.779, 3.796, 10.436], [1.747, 0.004, 11.099], [2.826, 6.384, 13.621], [6.704, 3.822, 11.523], [7.057, 4.287, 8.493], [5.277, 6.526, 14.362], [2.818, 5.676, 6.354], [5.484, 4.293, 8.838], [2.257, 3.509, 12.878], [4.62, 2.615, 6.581], [8.17, 0.663, 5.911], [8.886, 5.684, 7.377], [5.737, 8.487, 11.642], [2.162, 8.802, 13.032], [6.774, 7.529, 12.452], [1.88, 10.378, 6.826], [4.268, 7.896, 11.898], [0.458, 2.795, 10.998], [1.351, 5.728, 10.178], [4.791, 5.529, 8.044], [3.848, 5.882, 14.787], [7.859, 6.234, 14.605], [1.972, 9.331, 8.06], [1.638, 6.504, 7.105], [8.28, 3.664, 11.092], [2.637, 0.943, 13.551], [6.66, 6.289, 13.541], [9.27, 1.555, 6.776], [6.573, 7.714, 6.034], [1.932, 6.94, 11.103], [0.367, 1.914, 6.499], [4.869, 4.063, 5.848], [6.17, 2.314, 11.885], [4.868, 2.918, 8.182], [9.285, 6.987, 6.494], [3.149, 9.836, 9.052], [6.616, 4.855, 12.752], [9.59, 3.572, 8.821], [6.321, 9.27, 5.561], [6.496, 0.956, 12.661], [9.541, 9.507, 8.403], [3.153, 1.991, 10.856], [3.066, 2.214, 6.261], [2.361, 4.471, 10.373], [0.346, 6.641, 6.103], [4.585, 4.42, 20.436], [8.188, 4.302, 20.456], [10.016, 0.464, 20.776], [2.959, 0.673, 23.007], [8.7, 0.572, 15.49], [8.209, 9.765, 22.528], [4.691, 9.57, 20.329], [6.458, 7.36, 24.542], [9.737, 1.702, 19.207], [0.644, 2.986, 18.314], [10.042, 5.746, 20.837], [6.426, 1.807, 19.322], [9.958, 5.92, 23.018], [2.955, 4.546, 24.492], [8.212, 3.256, 24.115], [6.565, 9.65, 16.444], [4.71, 8.508, 24.112], [8.153, 2.894, 18.954], [1.21, 7.037, 22.726], [4.707, 1.791, 22.722], [4.709, 7.039, 22.724], [2.957, 9.797, 24.475], [6.475, 8.376, 20.484], [8.154, 9.476, 20.414], [1.267, 4.241, 15.692], [4.047, 4.266, 14.971], [6.463, 0.423, 20.905], [9.942, 8.446, 20.535], [9.957, 7.359, 24.541], [2.959, 5.92, 23.018], [10.136, 0.185, 17.9], [1.225, 4.342, 20.441], [4.771, 0.584, 18.944], [8.253, 5.695, 18.988], [6.458, 5.923, 23.015], [3.179, 1.852, 18.601], [9.963, 2.106, 24.535], [4.085, 0.621, 16.244], [8.209, 8.51, 24.113], [2.885, 5.511, 20.975], [8.214, 4.515, 22.535], [1.213, 1.79, 22.716], [1.204, 9.762, 22.528], [4.37, 5.778, 18.862], [6.461, 9.802, 24.484], [2.969, 0.29, 20.923], [4.714, 9.763, 22.529], [9.964, 4.549, 24.493], [1.362, 9.546, 20.337], [2.959, 2.103, 24.542], [6.321, 5.702, 20.728], [6.428, 3.196, 20.793], [4.704, 4.513, 22.536], [4.708, 3.256, 24.117], [2.805, 3.078, 20.165], [6.459, 4.549, 24.486], [3.108, 7.444, 18.185], [6.358, 6.832, 18.975], [9.972, 6.948, 19.133], [1.085, 8.206, 18.618], [8.207, 7.039, 22.724], [9.961, 0.671, 23.009], [6.459, 2.109, 24.538], [1.209, 8.506, 24.113], [6.459, 0.674, 23.01], [2.961, 7.357, 24.544], [9.958, 9.8, 24.483], [8.21, 1.79, 22.722], [1.14, 5.475, 18.69], [9.998, 3.204, 20.652], [1.212, 3.255, 24.114], [1.209, 4.511, 22.533], [6.324, 5.662, 17.208], [10.278, 8.893, 16.218], [0.224, 10.365, 13.242], [8.568, 9.679, 17.127], [9.522, 0.994, 13.976], [1.137, 9.875, 16.891], [5.784, 0.678, 15.979], [4.906, 8.284, 18.511], [1.251, 0.74, 15.796], [4.51, 4.48, 17.099], [9.203, 3.814, 16.573], [0.292, 4.436, 17.11], [8.144, 0.94, 12.762], [9.992, 6.167, 17.029], [10.192, 2.561, 14.068], [2.649, 8.851, 16.747], [5.983, 1.125, 14.2], [1.892, 0.234, 18.613], [3.019, 8.34, 20.181], [8.108, 5.55, 16.396], [8.252, 8.164, 18.516], [4.941, 3.207, 18.78], [6.4, 1.958, 17.034], [7.958, 0.35, 18.889], [3.115, 2.96, 17.012], [2.519, 2.706, 14.62]]}, "structure_after_r2SCAN": {"cell_angstrom": [10.5, 10.5, 30.0], "elements": "O O Si O O O O O O Si Si O Si Si Si O O O Si O O O Si O O O Si Si O O Si O O O Si O Si O O Si O O O O O Si O Si O Si Si O O Si Si Si O O O O O Si O O O O Si Si O O O O Hf Hf O Hf O O Hf O Hf O O Hf Hf O Hf O Hf O O O O O O Hf O O O O O Hf O Hf O O Hf Hf O O Hf O O O O O O O O O Hf O O O O Hf O O Hf Hf Hf O O Hf O Hf Hf O O O O O Hf O O O O Sc W W W O O Sc O W O O O O O O O Sc O O O O O Sc", "tags": "10000100011111010100010000011110100100011101110110011100100100010010101011121212111122212122221111112211112121212221212212112212111122222222112211111111111111111111111111", "positions_angstrom": [[5.55, 4.34, 10.445], [2.27, 1.735, 8.646], [4.449, 5.534, 6.448], [8.019, 7.15, 5.456], [8.524, 3.012, 6.68], [10.297, 5.25, 10.708], [5.318, 6.712, 5.707], [0.569, 9.319, 8.896], [6.514, 10.289, 7.946], [2.606, 0.724, 9.906], [2.66, 7.401, 12.316], [5.876, 8.454, 9.975], [2.004, 3.128, 11.266], [1.699, 10.265, 12.648], [6.81, 8.898, 8.763], [3.242, 5.925, 16.177], [5.598, 1.404, 6.083], [8.326, 9.069, 9.388], [6.651, 0.181, 6.348], [6.735, 7.722, 7.654], [9.37, 0.597, 8.099], [5.513, 10.095, 11.876], [8.494, 4.187, 7.793], [1.124, 5.967, 8.571], [9.398, 8.479, 7.147], [2.342, 7.92, 7.425], [1.857, 1.486, 7.058], [9.725, 3.746, 10.437], [1.7, -0.037, 11.035], [2.682, 6.258, 13.472], [6.664, 3.83, 11.529], [7.057, 4.287, 8.493], [5.096, 6.478, 14.26], [2.818, 5.676, 6.354], [5.484, 4.293, 8.838], [2.098, 3.495, 12.801], [4.62, 2.615, 6.581], [8.17, 0.663, 5.911], [8.886, 5.684, 7.377], [5.549, 8.476, 11.548], [2.09, 8.739, 12.999], [6.61, 7.649, 12.467], [1.88, 10.378, 6.826], [4.13, 7.779, 11.76], [0.399, 2.719, 10.937], [1.272, 5.687, 10.159], [4.791, 5.529, 8.044], [3.711, 5.711, 14.597], [7.681, 6.364, 14.614], [1.972, 9.331, 8.06], [1.638, 6.504, 7.105], [8.226, 3.6, 11.09], [2.488, 0.849, 13.49], [6.527, 6.363, 13.502], [9.27, 1.555, 6.776], [6.573, 7.714, 6.034], [1.781, 6.946, 11.034], [0.367, 1.914, 6.499], [4.869, 4.063, 5.848], [6.088, 2.35, 11.943], [4.868, 2.918, 8.182], [9.285, 6.987, 6.494], [3.149, 9.836, 9.052], [6.61, 4.928, 12.707], [9.59, 3.572, 8.821], [6.321, 9.27, 5.561], [6.221, 0.876, 12.536], [9.541, 9.507, 8.403], [3.118, 1.964, 10.861], [3.066, 2.214, 6.261], [2.298, 4.441, 10.336], [0.346, 6.641, 6.103], [4.279, 3.906, 20.123], [7.894, 3.815, 20.144], [9.7, -0.014, 20.471], [2.641, 0.157, 22.706], [8.456, 0.208, 15.31], [7.89, 9.249, 22.227], [4.362, 9.098, 20.058], [6.139, 6.844, 24.24], [9.439, 1.214, 18.877], [0.32, 2.509, 17.919], [9.724, 5.229, 20.54], [6.126, 1.317, 19.046], [9.64, 5.405, 22.717], [2.636, 4.031, 24.191], [7.894, 2.74, 23.813], [6.264, 9.166, 16.046], [4.392, 7.992, 23.811], [7.858, 2.412, 18.663], [0.892, 6.521, 22.425], [4.389, 1.276, 22.42], [4.391, 6.523, 22.422], [2.638, 9.281, 24.174], [6.171, 7.89, 20.223], [7.838, 9.001, 20.11], [0.998, 3.94, 15.389], [4.002, 4.101, 14.712], [6.166, -0.075, 20.613], [9.614, 7.961, 20.262], [9.639, 6.843, 24.24], [2.64, 5.404, 22.717], [9.82, -0.431, 17.703], [0.943, 3.823, 20.145], [4.444, 0.142, 18.723], [7.96, 5.215, 18.672], [6.14, 5.407, 22.714], [2.918, 1.389, 18.128], [9.644, 1.59, 24.234], [3.782, 0.193, 16.188], [7.89, 7.995, 23.812], [2.579, 4.985, 20.676], [7.895, 3.999, 22.234], [0.894, 1.275, 22.415], [0.886, 9.247, 22.227], [4.086, 5.325, 18.608], [6.143, 9.287, 24.183], [2.644, -0.217, 20.655], [4.396, 9.248, 22.228], [9.645, 4.033, 24.191], [1.038, 9.106, 20.044], [2.64, 1.587, 24.24], [6.03, 5.201, 20.436], [6.116, 2.709, 20.499], [4.386, 3.997, 22.234], [4.39, 2.74, 23.815], [2.508, 2.585, 19.742], [6.141, 4.034, 24.185], [2.784, 7.002, 17.948], [6.032, 6.391, 18.736], [9.671, 6.482, 18.88], [0.773, 7.748, 18.351], [7.889, 6.524, 22.423], [9.642, 0.156, 22.707], [6.14, 1.593, 24.236], [0.891, 7.991, 23.812], [6.14, 0.158, 22.708], [2.643, 6.841, 24.243], [9.64, 9.285, 24.182], [7.892, 1.275, 22.42], [0.856, 4.99, 18.423], [9.713, 2.692, 20.325], [0.893, 2.74, 23.813], [0.891, 3.996, 22.232], [6.032, 5.29, 16.931], [9.973, 8.423, 15.893], [0.062, 10.24, 13.024], [8.258, 9.163, 16.789], [9.231, 0.699, 13.789], [0.813, 9.384, 16.635], [5.46, 0.223, 15.751], [4.59, 7.842, 18.269], [0.915, 0.282, 15.6], [4.298, 4.144, 16.83], [8.894, 3.498, 16.245], [0.007, 4.028, 16.806], [7.832, 0.56, 12.599], [9.767, 5.784, 16.8], [9.676, 2.336, 13.878], [2.354, 8.404, 16.505], [5.638, 0.934, 14.06], [1.587, -0.181, 18.333], [2.69, 7.868, 19.92], [7.857, 5.276, 16.218], [7.929, 7.676, 18.223], [4.674, 2.746, 18.423], [6.192, 1.404, 16.816], [7.64, -0.128, 18.583], [2.887, 2.62, 16.595], [2.465, 2.605, 14.46]]}, "run_times": ["melt and quench of 2 cells with the learned potential PET-MAD, 64 runs (170 atoms): 4,254 to 5,451 s each on 4 vCPUs (AMD EPYC).", "r²SCAN relaxation, 128 runs (170 atoms): 150 to 1,060 s each on 16 vCPUs (AMD EPYC, Intel Xeon).", "HSE06 single point, 4 runs (170 atoms): 448 to 1,343 s each on 16 vCPUs (AMD EPYC, Intel Xeon)."]}